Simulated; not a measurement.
{"series": "Ions by the loss of L from Rh(MeCp)L (L neutral), in the gas", "what_changes": "the ligand L", "about": "These values are gathered from the members' own records, and the series may have further members that aren't given here. A pair of members is compared in the methods that have both. The methods disagree on it if two put it in opposite orders, each by more than any stated margin, and it's otherwise too close to tell if one is within that margin. Signs are counted likewise. A percentage is null where the mean size is within the margin. Agreement between methods doesn't show that they're right.", "quantities": [{"quantity": "the threshold at 0 K of dissociative ionisation, in eV", "methods_and_checks": ["A threshold is the least energy that an electron has to bring for the parts at rest, with no barrier or resonance calculated, and a negative one means that the step gives out energy. Single points in PySCF, in a triple-zeta basis with diffuse functions (quadruple zeta for CCSD(T)), on ωB97X-D3(BJ) structures, with a shared spin–orbit shift and, unless the value is vertical, zero-point energy. A member may never have been made. Each ion has the lowest form that any start reached. Other isomers weren't searched for, and may lie lower. The check that follows covers only the members that are marked as within it. On 16 measured thresholds of dissociative ionisation (of halomethanes, three hydrides and three carbonyls), ωB97M-V is off by a mean of 0.25 eV (2.1%), which passes the limit of 3% that was set beforehand, as do its trends."], "members": [{"member": "e⁻ + Rh(MeCp)(cod) → Rh(MeCp)⁺ + cod + 2 e⁻ (L = cod, 1,5-cyclooctadiene)", "ωB97M-V": 9.76, "PBE0-D3(BJ)": 9.94, "r²SCAN-D4": 10.15, "B2GP-PLYP-D3(BJ)": 10.44}, {"member": "e⁻ + Rh(MeCp)(C4H6) → Rh(MeCp)⁺ + 1,3-C4H6 + 2 e⁻ (L = C4H6, butadiene)", "ωB97M-V": 9.44, "PBE0-D3(BJ)": 9.61, "r²SCAN-D4": 9.76, "B2GP-PLYP-D3(BJ)": 10.0}, {"member": "e⁻ + Rh(MeCp)(C2H4) → Rh(MeCp)⁺ + C2H4 + 2 e⁻ (L = C2H4, ethylene)", "ωB97M-V": 8.07, "PBE0-D3(BJ)": 8.22, "r²SCAN-D4": 8.35, "B2GP-PLYP-D3(BJ)": 8.43}, {"member": "e⁻ + Rh(MeCp)(CO) → Rh(MeCp)⁺ + CO + 2 e⁻ (L = CO, carbonyl)", "note": "The triplet of Rh(MeCp)(CO) lies too close to its singlet to be sure of its spin.", "ωB97M-V": 8.09, "PBE0-D3(BJ)": 8.38, "r²SCAN-D4": 8.61, "B2GP-PLYP-D3(BJ)": 8.58}], "agreement": {"margin": 0.05, "all methods": {"on_each_member's_sign": {"agree": 4, "disagree": 0}, "on_each_pair's_order": {"agree": 5, "disagree": 0, "too_close_to_tell": 1}}, "PBE0-D3(BJ) against ωB97M-V": {"on_each_member's_sign": {"agree": 4, "disagree": 0}, "on_each_pair's_order": {"agree": 5, "disagree": 0, "too_close_to_tell": 1}, "mean_difference": 0.198, "mean_absolute_difference_as_percent_of_the_mean_size": 2.2, "mean_absolute_difference_in_changes_between_members_as_percent_of_their_mean_size": 6.7}, "r²SCAN-D4 against ωB97M-V": {"on_each_member's_sign": {"agree": 4, "disagree": 0}, "on_each_pair's_order": {"agree": 5, "disagree": 0, "too_close_to_tell": 1}, "mean_difference": 0.377, "mean_absolute_difference_as_percent_of_the_mean_size": 4.3, "mean_absolute_difference_in_changes_between_members_as_percent_of_their_mean_size": 12.3}, "B2GP-PLYP-D3(BJ) against ωB97M-V": {"on_each_member's_sign": {"agree": 4, "disagree": 0}, "on_each_pair's_order": {"agree": 5, "disagree": 0, "too_close_to_tell": 1}, "mean_difference": 0.522, "mean_absolute_difference_as_percent_of_the_mean_size": 5.9, "mean_absolute_difference_in_changes_between_members_as_percent_of_their_mean_size": 16.0}}}, {"quantity": "the threshold at 0 K of dissociative attachment, with the electron on what remains, in eV", "methods_and_checks": ["A threshold is the least energy that an electron has to bring for the parts at rest, with no barrier or resonance calculated, and a negative one means that the step gives out energy. Single points in PySCF, in a triple-zeta basis with diffuse functions (quadruple zeta for CCSD(T)), on ωB97X-D3(BJ) structures, with a shared spin–orbit shift and, unless the value is vertical, zero-point energy. A member may never have been made. Each ion has the lowest form that any start reached. Other isomers weren't searched for, and may lie lower. Thresholds of attachment aren't checked against measurements."], "members": [{"member": "e⁻ + Rh(MeCp)(cod) → Rh(MeCp)⁻ + cod (L = cod, 1,5-cyclooctadiene)", "ωB97M-V": 2.96, "PBE0-D3(BJ)": 3.06, "r²SCAN-D4": 3.2, "B2GP-PLYP-D3(BJ)": 3.66}, {"member": "e⁻ + Rh(MeCp)(C4H6) → Rh(MeCp)⁻ + 1,3-C4H6 (L = C4H6, butadiene)", "ωB97M-V": 2.63, "PBE0-D3(BJ)": 2.73, "r²SCAN-D4": 2.8, "B2GP-PLYP-D3(BJ)": 3.22}, {"member": "e⁻ + Rh(MeCp)(C2H4) → Rh(MeCp)⁻ + C2H4 (L = C2H4, ethylene)", "ωB97M-V": 1.27, "PBE0-D3(BJ)": 1.34, "r²SCAN-D4": 1.39, "B2GP-PLYP-D3(BJ)": 1.65}, {"member": "e⁻ + Rh(MeCp)(CO) → Rh(MeCp)⁻ + CO (L = CO, carbonyl)", "note": "The triplet of Rh(MeCp)(CO) lies too close to its singlet to be sure of its spin.", "ωB97M-V": 1.28, "PBE0-D3(BJ)": 1.5, "r²SCAN-D4": 1.66, "B2GP-PLYP-D3(BJ)": 1.8}], "agreement": {"margin": 0.05, "all methods": {"on_each_member's_sign": {"agree": 4, "disagree": 0}, "on_each_pair's_order": {"agree": 5, "disagree": 0, "too_close_to_tell": 1}}, "PBE0-D3(BJ) against ωB97M-V": {"on_each_member's_sign": {"agree": 4, "disagree": 0}, "on_each_pair's_order": {"agree": 5, "disagree": 0, "too_close_to_tell": 1}, "mean_difference": 0.123, "mean_absolute_difference_as_percent_of_the_mean_size": 6.0, "mean_absolute_difference_in_changes_between_members_as_percent_of_their_mean_size": 7.0}, "r²SCAN-D4 against ωB97M-V": {"on_each_member's_sign": {"agree": 4, "disagree": 0}, "on_each_pair's_order": {"agree": 5, "disagree": 0, "too_close_to_tell": 1}, "mean_difference": 0.227, "mean_absolute_difference_as_percent_of_the_mean_size": 11.2, "mean_absolute_difference_in_changes_between_members_as_percent_of_their_mean_size": 13.2}, "B2GP-PLYP-D3(BJ) against ωB97M-V": {"on_each_member's_sign": {"agree": 4, "disagree": 0}, "on_each_pair's_order": {"agree": 5, "disagree": 0, "too_close_to_tell": 1}, "mean_difference": 0.548, "mean_absolute_difference_as_percent_of_the_mean_size": 26.9, "mean_absolute_difference_in_changes_between_members_as_percent_of_their_mean_size": 16.0}}}]}